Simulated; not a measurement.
{"material": "amorphous SiO₂/largely crystalline HfO₂ with an oxide layer of 75% Ge and 25% Gd", "family": "dipole layers between amorphous silica and largely crystalline hafnia", "design": {"dopant": "Gd", "codopant": "Ge", "share": 75}, "added_cations_1e14_per_cm2": {"Gd": 1.81, "Ge": 5.44}, "method": "Learned potentials made this structure. NEP89 quenched the two films, and PET-MAD relaxed them, and then, with every mass set to 25 u, melted the middle of the stack at 5000 K, held it at 3200 K for 4.5 ps, cooled it to 1400 K in 9 ps and then to 100 K, and relaxed it. r²SCAN in VASP at 420 eV (PAW, Γ point, dipole correction) then relaxed it for up to 12 steps, towards 0.12 eV/Å. Atoms tagged 0 stayed where the potentials put them, and those tagged 2 moved as one body. A threshold shift is the vacuum step of a blank, which is the same stack with a layer of HfO₂, less this stack's. The learned potential is poor for open 4f shells, so it melted Y in place of Gd, and only the DFT relaxation tells the two apart. There Gd is trivalent, with its 4f electrons held in the core, so their levels are left out of the gap. Our DFT code has no PAW file of Eu, Gd or Yb with 4f in the core, so VASP calculated these cells. The undoped ones are our DFT code's.", "check_against_measurements": "This method missed its check: for six elements, differences between mean shifts were 0.32 V off, where 0.25 was allowed and predicting no change gives 0.44. That supports a large change's direction, and not its size. The other quantities are unchecked. Measured with Gd alone, in other stacks: about −0.35 V from a cap of unknown dose, though +0.11 V without the gate's silicon overlayer (Caraveo-Frescas et al., Applied Physics Letters, 2012). No measured shift was compared for Ge.", "limits": "There is no silicon channel, gate metal or fixed charge, and the layer was put at the interface by hand. The potentials have no explicit long-range electrostatics. PET-MAD's energies favour large dipoles more than r²SCAN's do, so it probably exaggerates differences between layers. The slab's free faces can set its gap. The melt's height is fixed by an assumed volume for each oxide, which the added thickness mostly repeats.", "note": "This is one small glass. Its step scatters from glass to glass by 0.6 to 1.2 V, depending on the layer, so only the mean of many is a prediction. A state's shares are of its weight inside VASP's PAW spheres, and another division would give other shares.", "zero_of_the_shifts": "The blank only adds HfO₂ to HfO₂, which should shift nothing, yet its vacuum step lies 0.26 ± 0.05 V from that of the stack with no layer, for an unknown cause. So the zero of these shifts is unsure by about that much, and those from the blank were mostly more negative than the measured ones. This layer's mean shift is negative from the blank and positive from the stack with no layer, so the calculation doesn't show which way it moves a threshold.", "threshold_shift_of_all_cells_V": {"mean": -0.176, "standard_error": 0.08, "cells": 125, "mean_from_the_stack_with_no_layer": 0.092}, "r2SCAN": {"vacuum_step_hafnia_less_silica_eV": -0.734, "slab_gap_eV": 3.413, "highest_filled_state_shares": {"O": 0.83, "Si": 0.0, "Hf": 0.01, "Gd": 0.15, "Ge": 0.01}, "lowest_empty_state_shares": {"O": 0.4, "Si": 0.0, "Hf": 0.22, "Gd": 0.05, "Ge": 0.33}, "threshold_shift_V": -0.273, "largest_force_left_eV_per_angstrom": 0.082, "dopants": {"Gd": {"effective_coordination_number": 3.81, "oxygen_bond_angstrom": 2.188, "share_of_its_oxygens_on_Si": 0.25, "share_of_its_oxygens_on_Hf": 0.62}, "Ge": {"effective_coordination_number": 3.97, "oxygen_bond_angstrom": 1.753, "share_of_its_oxygens_on_Si": 0.24, "share_of_its_oxygens_on_Hf": 0.57}}, "Si_O_Si_bridges": 43, "oxygens_on_one_Si": 10, "O_O_bonds": 0}, "structure_from_the_learned_potentials": {"cell_angstrom": [10.5, 10.5, 29.0], "elements": "O Si O Si O O O O O O Si O Si O O O O Si O Si O O O Si O O Si O O O O Si Si Si O O Si O Si O O O O O O O Si Si Si O Si O Si Si O Si O O O O Si O Si Si O O O O O O Si O O Hf O O Hf Hf Hf Hf O Hf O O Hf O Hf Hf Hf Hf O Hf O O O Hf O O Hf Hf O O O O O O O O O O O Hf Hf O O O O O Hf O Hf Hf O Hf Hf O O O Hf O O O O O O O Hf O O O O O O O O O O O O Gd O O Ge Ge Ge O Ge O O O O O O Ge Ge O Gd", "tags": "01110011101001001010010001100110000011100011000111010000011110111111101121121222211212222111122112211222212212121121222121121112222112111112121111111111111111111111111", "positions_angstrom": [[3.092, 1.121, 7.556], [10.4, 7.926, 11.601], [5.321, 5.585, 9.762], [7.616, 8.749, 11.038], [2.183, 6.984, 5.765], [3.866, 6.94, 7.806], [1.575, 2.286, 9.383], [10.24, 6.564, 10.712], [9.091, 2.438, 15.024], [9.058, 6.115, 8.474], [3.585, 10.414, 10.636], [5.565, 9.463, 7.398], [1.804, 0.98, 8.522], [3.788, 8.881, 11.134], [3.583, 2.873, 5.742], [0.832, 9.074, 6.404], [9.649, 2.921, 10.362], [8.568, 6.41, 6.964], [2.381, 10.372, 9.556], [7.041, 9.083, 7.96], [3.903, 4.361, 8.039], [10.387, 7.778, 13.237], [1.005, 6.893, 8.077], [4.42, 4.039, 6.525], [9.868, 6.897, 6.075], [7.198, 7.303, 11.596], [6.405, 0.86, 11.165], [9.535, 0.22, 5.396], [8.294, 2.97, 8.025], [1.328, 8.434, 11.043], [5.029, 0.534, 10.28], [8.001, 0.454, 5.928], [0.483, 0.132, 6.13], [3.167, 1.306, 5.951], [6.786, 10.088, 5.19], [8.024, 4.979, 6.341], [6.414, 8.396, 19.21], [6.033, 5.053, 12.29], [6.472, 6.531, 12.812], [7.524, 7.674, 7.206], [7.779, 2.079, 5.75], [0.487, 0.898, 7.577], [7.109, 8.845, 9.517], [0.722, 4.382, 16.277], [7.997, 10.326, 7.458], [5.934, 3.531, 6.732], [3.774, 6.914, 6.161], [8.166, 2.758, 9.653], [3.204, 2.808, 11.869], [3.066, 1.046, 11.827], [7.532, 3.424, 6.674], [4.346, 3.484, 10.946], [3.947, 5.738, 8.912], [5.308, 9.598, 5.801], [4.627, 8.132, 5.45], [0.841, 7.464, 6.553], [4.285, 0.281, 5.384], [7.544, 1.319, 10.073], [6.895, 9.948, 11.83], [9.223, 8.934, 11.14], [0.718, 3.343, 10.215], [4.343, 5.45, 5.697], [0.029, 6.119, 9.165], [5.716, 4.426, 10.831], [7.077, 3.801, 10.243], [2.673, 6.892, 12.595], [1.687, 3.392, 11.57], [2.945, 6.408, 10.066], [8.665, 7.607, 16.338], [1.712, 0.873, 5.319], [2.73, 7.612, 11.156], [0.74, 4.684, 9.334], [3.744, 3.086, 21.803], [2.701, 0.854, 14.01], [0.07, 1.544, 16.93], [8.945, 8.332, 23.757], [1.56, 8.468, 17.934], [10.242, 3.081, 23.386], [2.33, 8.334, 22.285], [4.994, 3.082, 23.387], [6.465, 10.082, 21.995], [6.645, 1.272, 18.424], [3.576, 7.854, 17.684], [8.994, 6.581, 21.8], [4.412, 9.258, 16.409], [8.944, 1.334, 23.757], [10.242, 6.581, 23.385], [10.243, 10.081, 23.386], [7.579, 1.332, 22.282], [1.364, 1.537, 18.597], [2.458, 8.392, 20.042], [3.968, 3.149, 19.573], [5.57, 3.004, 18.288], [8.994, 10.08, 21.8], [3.696, 8.334, 23.761], [8.764, 0.697, 16.159], [1.642, 2.331, 14.903], [3.695, 4.838, 23.762], [2.329, 4.835, 22.286], [3.506, 6.547, 19.593], [9.992, 8.111, 18.879], [0.886, 4.832, 23.808], [3.695, 1.335, 23.76], [8.945, 4.833, 23.758], [1.217, 6.584, 21.997], [0.415, 3.563, 18.939], [8.995, 3.082, 21.799], [6.138, 8.331, 23.806], [5.958, 8.169, 15.906], [6.467, 3.081, 21.997], [2.635, 1.333, 20.148], [4.993, 10.081, 23.387], [9.065, 3.039, 19.741], [1.65, 6.298, 18.258], [6.138, 1.331, 23.808], [7.098, 7.068, 18.511], [1.216, 3.082, 21.998], [1.216, 10.084, 21.997], [7.58, 4.832, 22.282], [7.812, 1.328, 20.137], [2.329, 1.333, 22.286], [6.736, 4.646, 18.284], [8.426, 10.486, 18.018], [7.579, 8.332, 22.282], [3.951, 10.015, 19.678], [2.706, 4.771, 20.193], [5.781, 9.669, 18.3], [3.744, 10.083, 21.802], [4.993, 6.581, 23.386], [6.465, 6.581, 21.995], [3.745, 6.585, 21.802], [4.935, 5.23, 19.077], [8.03, 2.88, 18.027], [0.887, 8.332, 23.81], [5.194, 7.341, 13.323], [5.064, 1.182, 19.756], [9.404, 10.093, 19.707], [0.838, 8.478, 16.082], [7.71, 4.569, 20.094], [0.887, 1.331, 23.81], [3.009, 10.298, 17.849], [6.138, 4.831, 23.808], [5.048, 8.092, 20.008], [0.689, 10.117, 18.67], [5.206, 3.611, 15.572], [1.158, 10.204, 13.836], [6.81, 1.008, 16.279], [3.373, 8.764, 14.767], [9.152, 9.826, 14.86], [5.909, 2.074, 14.521], [7.656, 8.85, 20.117], [9.357, 5.501, 18.11], [0.546, 4.994, 17.953], [0.14, 8.962, 14.532], [8.844, 7.176, 18.012], [2.818, 2.923, 17.936], [0.147, 2.804, 15.674], [10.329, 1.423, 19.969], [4.217, 0.62, 15.237], [3.563, 2.794, 13.448], [6.155, 1.868, 12.363], [7.53, 6.475, 14.034], [6.939, 5.436, 16.509], [3.607, 7.174, 14.045], [7.16, 6.923, 15.672], [3.263, 5.947, 15.158], [3.235, 3.934, 15.7]]}, "structure_after_r2SCAN": {"cell_angstrom": [10.5, 10.5, 29.0], "elements": "O Si O Si O O O O O O Si O Si O O O O Si O Si O O O Si O O Si O O O O Si Si Si O O Si O Si O O O O O O O Si Si Si O Si O Si Si O Si O O O O Si O Si Si O O O O O O Si O O Hf O O Hf Hf Hf Hf O Hf O O Hf O Hf Hf Hf Hf O Hf O O O Hf O O Hf Hf O O O O O O O O O O O Hf Hf O O O O O Hf O Hf Hf O Hf Hf O O O Hf O O O O O O O Hf O O O O O O O O O O O O Gd O O Ge Ge Ge O Ge O O O O O O Ge Ge O Gd", "tags": "01110011101001001010010001100110000011100011000111010000011110111111101121121222211212222111122112211222212212121121222121121112222112111112121111111111111111111111111", "positions_angstrom": [[3.092, 1.121, 7.556], [10.38, 7.871, 11.599], [5.299, 5.571, 9.787], [7.591, 8.706, 11.039], [2.183, 6.984, 5.765], [3.866, 6.94, 7.806], [1.557, 2.255, 9.415], [10.247, 6.515, 10.702], [8.973, 2.322, 14.931], [9.058, 6.115, 8.474], [3.573, 10.36, 10.591], [5.565, 9.463, 7.398], [1.804, 0.98, 8.522], [3.762, 8.83, 11.097], [3.583, 2.873, 5.742], [0.832, 9.074, 6.404], [9.617, 2.911, 10.37], [8.568, 6.41, 6.964], [2.37, 10.326, 9.51], [7.041, 9.083, 7.96], [3.903, 4.361, 8.039], [10.359, 7.673, 13.22], [1.005, 6.893, 8.077], [4.42, 4.039, 6.525], [9.868, 6.897, 6.075], [7.157, 7.254, 11.558], [6.388, 0.814, 11.107], [9.535, 0.22, 5.396], [8.294, 2.97, 8.025], [1.295, 8.412, 11.03], [5.018, 0.469, 10.223], [8.001, 0.454, 5.928], [0.483, 0.132, 6.13], [3.167, 1.306, 5.951], [6.786, 10.088, 5.19], [8.024, 4.979, 6.341], [6.318, 8.303, 19.121], [6.04, 4.97, 12.27], [6.448, 6.464, 12.772], [7.524, 7.674, 7.206], [7.779, 2.079, 5.75], [0.487, 0.898, 7.577], [7.119, 8.835, 9.509], [0.602, 4.283, 16.193], [7.997, 10.326, 7.458], [5.934, 3.531, 6.732], [3.774, 6.914, 6.161], [8.149, 2.719, 9.641], [3.171, 2.749, 11.857], [3.042, 0.988, 11.775], [7.532, 3.424, 6.674], [4.287, 3.454, 10.924], [3.947, 5.738, 8.912], [5.308, 9.598, 5.801], [4.627, 8.132, 5.45], [0.841, 7.464, 6.553], [4.285, 0.281, 5.384], [7.55, 1.262, 10.034], [6.862, 9.915, 11.814], [9.195, 8.881, 11.161], [0.691, 3.323, 10.226], [4.343, 5.45, 5.697], [0.034, 6.094, 9.154], [5.68, 4.362, 10.816], [7.018, 3.736, 10.188], [2.624, 6.822, 12.544], [1.653, 3.35, 11.584], [2.905, 6.375, 10.032], [8.593, 7.554, 16.314], [1.712, 0.873, 5.319], [2.69, 7.574, 11.126], [0.725, 4.645, 9.312], [3.648, 2.996, 21.694], [2.621, 0.759, 13.954], [-0.007, 1.453, 16.833], [8.848, 8.243, 23.649], [1.475, 8.38, 17.902], [10.145, 2.992, 23.277], [2.234, 8.244, 22.176], [4.897, 2.992, 23.278], [6.368, 9.992, 21.886], [6.546, 1.18, 18.349], [3.485, 7.765, 17.606], [8.897, 6.491, 21.691], [4.318, 9.165, 16.355], [8.848, 1.245, 23.648], [10.145, 6.491, 23.276], [10.146, 9.991, 23.278], [7.482, 1.242, 22.173], [1.246, 1.447, 18.522], [2.37, 8.294, 19.953], [3.861, 3.047, 19.494], [5.473, 2.904, 18.254], [8.897, 9.991, 21.691], [3.599, 8.245, 23.652], [8.671, 0.602, 16.099], [1.53, 2.237, 14.779], [3.598, 4.749, 23.653], [2.232, 4.745, 22.177], [3.425, 6.445, 19.498], [9.908, 8.027, 18.843], [0.789, 4.742, 23.699], [3.598, 1.245, 23.651], [8.848, 4.744, 23.65], [1.12, 6.494, 21.888], [0.307, 3.46, 18.858], [8.898, 2.992, 21.69], [6.042, 8.241, 23.697], [5.865, 8.087, 15.838], [6.37, 2.992, 21.888], [2.537, 1.252, 20.052], [4.896, 9.991, 23.278], [8.949, 2.946, 19.646], [1.553, 6.205, 18.18], [6.041, 1.242, 23.7], [7.004, 6.961, 18.454], [1.119, 2.992, 21.89], [1.12, 9.994, 21.889], [7.483, 4.742, 22.173], [7.703, 1.255, 20.048], [2.232, 1.243, 22.177], [6.627, 4.545, 18.181], [8.358, 10.421, 17.951], [7.482, 8.243, 22.174], [3.862, 9.92, 19.598], [2.622, 4.678, 20.098], [5.699, 9.573, 18.207], [3.648, 9.993, 21.693], [4.896, 6.491, 23.277], [6.368, 6.492, 21.886], [3.648, 6.495, 21.693], [4.829, 5.15, 18.946], [7.925, 2.784, 17.931], [0.79, 8.242, 23.701], [5.145, 7.247, 13.258], [4.964, 1.07, 19.664], [9.321, 10.003, 19.624], [0.78, 8.389, 16.052], [7.592, 4.469, 19.986], [0.79, 1.241, 23.701], [2.93, 10.189, 17.779], [6.041, 4.741, 23.699], [4.949, 8.007, 19.918], [0.608, 10.035, 18.604], [5.174, 3.528, 15.575], [1.101, 10.102, 13.792], [6.722, 0.89, 16.228], [3.312, 8.669, 14.706], [9.088, 9.731, 14.815], [5.866, 2.0, 14.465], [7.562, 8.776, 20.018], [9.262, 5.404, 18.04], [0.451, 4.894, 17.872], [0.082, 8.865, 14.511], [8.754, 7.083, 17.982], [2.714, 2.814, 17.868], [0.036, 2.711, 15.566], [10.21, 1.335, 19.865], [4.107, 0.545, 15.198], [3.544, 2.692, 13.429], [6.117, 1.864, 12.258], [7.51, 6.431, 13.986], [6.863, 5.377, 16.435], [3.562, 7.08, 13.997], [7.099, 6.873, 15.62], [3.209, 5.833, 15.083], [3.16, 3.814, 15.67]]}, "run_times": ["melt and quench of 2 cells with the learned potential PET-MAD, 64 runs (167 atoms): 2,115 to 6,260 s each on 4 vCPUs (AMD EPYC, Intel Xeon).", "r²SCAN relaxation in VASP, 127 runs (167 atoms): 898 to 16,058 s each on 16 vCPUs (AMD EPYC, Intel Xeon).", "HSE06 single point in VASP, 4 runs (167 atoms): 1,691 to 2,529 s each on 16 vCPUs (AMD EPYC).", "r²SCAN relaxation in VASP, with no result as it passed its time limit: 24,004 s on 16 vCPUs (AMD EPYC)."]}